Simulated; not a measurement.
{"formula": "KNb2Cl11", "space_group": "P-1", "property": "effective masses", "method": {"name": "r²SCAN+rVV10 without spin–orbit coupling or phonons, as the bare bands' conductivity masses, averaged over each edge's carriers at 300 K", "program": "The DFT code and BoltzTraP2 26.3.1", "known_error": "We have no test on bands as narrow as its holes', whose masses depend strongly on the functional, and whose real carriers often hop as small polarons, while in our tests the electrons' masses of 12 semiconductors were 8% off HSE06's."}, "notes": ["A carrier's mass is the harmonic mean over directions.", "The distance to the next band is the least at one k-point, among the states within 0.1 eV of the edge.", "A density-of-states mass gives the effective density of states at 300 K, and can lie under the conductivity mass where a band isn't parabolic.", "Values are capped at 50 mₑ. A heavier mass is only rough, and the interpolation's noise can make it far too light.", "The remaining notes are on the crystal's structure and ground state.", "The gap of a halide in r²SCAN+rVV10 is typically 25 to 35% too narrow, by our tests."], "structure": {"cell": {"a": 6.678, "b": 6.829, "c": 16.9, "alpha": 79.16, "beta": 78.34, "gamma": 85.23}, "sites": [["K", "2i", 0.2436, 0.2416, 0.0099], ["Nb", "2i", 0.167, 0.6713, 0.1647], ["Nb", "2i", 0.3243, 0.8281, 0.5915], ["Cl", "2i", -0.0007, 0.8763, 0.6583], ["Cl", "2i", 0.048, 0.0363, 0.8518], ["Cl", "2i", 0.1029, 0.5149, 0.8489], ["Cl", "2i", 0.0885, 0.6376, 0.3038], ["Cl", "2i", 0.22, 0.7085, 0.4876], ["Cl", "2i", 0.2558, 0.7206, 0.0108], ["Cl", "2i", 0.314, 0.1689, 0.4994], ["Cl", "2i", 0.3809, 0.3814, 0.1676], ["Cl", "2i", 0.4151, 0.5213, 0.6552], ["Cl", "2i", 0.4499, 0.87, 0.1501], ["Cl", "2i", 0.4631, 0.9935, 0.6737]], "relaxed_in": "r²SCAN+rVV10", "starting_structure": "a calculated one from the Materials Project"}, "values": {"electron_mass_mₑ": 2.2, "electron_masses_by_direction_mₑ": {"at 18° from [110]": 1.3, "at 19° from [1−10]": 1.7, "normal to the ab plane": "over 50"}, "electron_mass_within_layers_mₑ": 1.5, "electron_density_of_states_mass_mₑ": 2.8, "effective_density_of_conduction_states_at_300_K_per_cm3": 1.2e+20, "conduction_bottom_at": "Γ", "distance_to_the_next_conduction_band_eV": 0.01, "hole_mass_mₑ": 5.0, "hole_masses_by_direction_mₑ": {"at 17° from the normal to the ac plane": 2.4, "at 14° from a": 5.7, "normal to the ab plane": "over 50"}, "hole_mass_within_layers_mₑ": 3.4, "hole_density_of_states_mass_mₑ": 4.2, "effective_density_of_valence_states_at_300_K_per_cm3": 2.2e+20, "valence_top_at": "Γ", "distance_to_the_next_valence_band_eV": 0.03}, "ground_state": {"method": "r²SCAN+rVV10", "program": "dft", "energy_above_hull_meV_per_atom": 1, "magnetic_order": "none"}, "notes_on_the_results": {"notes": ["Electrons, whose edge lies at Γ: 1.34 mₑ at 18° from [110], 1.70 at 19° from [1−10] and over 400 normal to the ab plane, with a harmonic mean of 2.24. Within the layers the mass runs from 1.34 mₑ at 18° from [110] to 1.70 at 19° from [1−10], with a harmonic mean of 1.50. Their density-of-states mass, with all bands and valleys, is 2.77 mₑ. At the edge's own wavevector, the next band lies 0.03 eV higher. Among the states within 0.1 eV of the edge, that vertical distance falls to about 0.01 eV.", "Holes, whose edge lies at Γ: 2.41 mₑ at 17° from the normal to the ac plane, 5.66 at 14° from a and 84 normal to the ab plane, with a harmonic mean of 4.97. Within the layers the mass runs from 2.41 mₑ at 18° from the normal to the ac plane to 5.66 at 14° from a, with a harmonic mean of 3.38. Their density-of-states mass, with all bands and valleys, is 4.23 mₑ. At the edge's own wavevector, the next band lies 0.12 eV lower. Among the states within 0.1 eV of the edge, that vertical distance falls to about 0.03 eV."]}, "run_times": {"this_property": ["r²SCAN+rVV10 single point with band energies, 5 runs (28 atoms, 16 k-points): from 20 s (bands at 38 k-points) to 61 s (bands at 320 k-points) on 16 vCPUs (AMD EPYC), summing to 3.9 min.", "BoltzTraP2, band interpolation and Boltzmann transport (28 atoms, 23 bands, 345 irreducible k-points): 7 s on 4 vCPUs (Intel Xeon).", "Together these used 62 vCPU-minutes."]}}